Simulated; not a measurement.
{"formula": "AgZn4Al5", "space_group": "C2/m", "property": "optical response and colour of a metal", "method": {"name": "r²SCAN", "program": "dft", "known_error": "In our tests on 21 metals, its reflectance near 633 nm missed the measured one by 4 percentage points in the median, but by 19 to 28 in copper, TiN and AuAl₂, and in an earlier test by 38 in VN."}, "notes": ["The spectrum is that of independent particles, without local fields or spin–orbit coupling. The free electrons' damping isn't calculated, but taken as 0.1 eV. The transitions between bands are smeared by 0.1 eV, and their lifetimes, which would smooth peaks and dips, are left out.", "A reflectance is a flat surface's at normal incidence, and the colour is that of its mirror reflection in daylight. They and ε are means over polarisations. The film is free-standing and has that mean ε, and the sunlight is AM1.5G. The sphere is far smaller than the wavelength, and a value for a range is a mean over photon energy. The dip is the lowest clear local minimum from 390 to 750 nm, and its place is only rough.", "The lowest plasmon is taken as the first energy at which ε₁ rises through zero with an ε₂ under 2, or under 5 if that zero is sharp. The strongest peak of energy loss can lie far higher. Over 8 eV ε₁ often grazes zero, so the plasmon can be many eV wide, and another zero could have counted. Its energy hasn't been tested against measurement."], "structure": {"cell": {"a": 8.839, "b": 3.974, "c": 8.886, "beta": 90.31}, "sites": [["Ag", "2a", 0, 0, 0], ["Zn", "4i", 0.1992, 0, 0.5988], ["Zn", "4i", 0.4013, 0, 0.2054], ["Al", "2d", 0, 0.5, 0.5], ["Al", "4i", 0.1031, 0, 0.3019], ["Al", "4i", 0.2969, 0, 0.8975]], "relaxed_in": "r²SCAN", "starting_structure": "a calculated one from the Alexandria database"}, "values": {"unscreened_plasma_energy_of_free_electrons_eV": 10.04, "least_unscreened_plasma_energy_over_polarisations_eV": 9.46, "polarisation_of_plasmon_and_onset": "in the direction in which the crystal conducts best", "lowest_plasmon_eV": 14.58, "interband_onset_eV": null, "reflectance_percent": {"450 nm": 81, "550 nm": 74, "633 nm": 79, "650 nm": 81}, "permittivity_at_633_nm": {"ε1": -22, "ε2": 18}, "dip_in_reflectance": {"wavelength_nm": 560, "reflectance_percent": 74}, "interband_ε2": {"0.5 eV": 135, "0.75 eV": 50, "1 eV": 22, "1.25 eV": 13, "1.5 eV": 11, "2 eV": 18, "3 eV": 11, "5 eV": 1.7}, "plasmonic_quality_−ε1/ε2_at_633_nm": 1.2, "colour_CIELAB": {"L*": 90, "a*": 3, "b*": -4, "C*": 5}, "sunlight_absorbed_by_an_opaque_piece_percent": 13, "daylight_through_a_10_nm_film_percent": 14, "width_of_hyperbolic_range_eV": 0.0, "absorption_of_a_small_sphere_in_water_um2_per_um3": {"400 to 700 nm": 6.5, "700 to 1350 nm": 0.82}, "mean_interband_ε2_from_800_to_2500_nm": 35}, "ground_state": {"method": "r²SCAN", "program": "dft", "energy_above_hull_meV_per_atom": 63, "magnetic_order": "none"}, "notes_on_the_results": {"notes": ["The free electrons' plasma energy is 10.04 eV (10.6 along b, 10.1 at 32° from a and 9.5 at 32° from c). The plasmon is given for light polarised in the direction in which the crystal conducts best. With the transitions between bands, the lowest plasmon lies at 14.58 eV, where that polarisation's ε₁ rises through zero and ε₂, with the free electrons' part, is 0.54.", "Up to 8 eV, the mean ε₂ of the transitions between bands has a local peak of 24 at 2.4 eV. For light polarised in the direction in which the crystal conducts best, the ε₂ of the transitions between bands is already over 1 at 0.3 eV, the lowest energy that is looked at, so no onset is given. A clear window, in which it stays under 1 just above the plasmon, is looked for only where the plasmon lies under 5 eV.", "At 633 nm, by axis, ε is −26 + 12i at 26° from a, −21 + 19i at 26° from c and −20 + 22i along b. Depending on the polarisation, the reflectance runs from 75 to 85%, a contrast of 10 points.", "The absorption of a small sphere of it in water has no strong, clear peak between 0.5 and 5 eV, but rises to 56 μm² per μm³ by 5 eV. The sphere's plasmon needs ε₁ near −3.5 and a small ε₂."]}, "run_times": {"this_property": ["r²SCAN single point with independent-particle optics (10 atoms, 384 k-points, 192-point k-mesh for the optics, 92 bands, k·p interpolation between the k-points): 1.8 min on 4 vCPUs (AMD EPYC)."]}}